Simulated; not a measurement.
{"material": "Au(111) on Li₃PO₄(110) (lithiophosphate structure)", "family": "metal films on oxides and halides", "design": {"metal": "Au(111)", "substrate": "Li3PO4(110)"}, "interface": "Au(111) on Li₃PO₄(110) (lithiophosphate structure)", "metal_structure": "fcc", "model": "A clean film on a clean face, at 0 K. It is strained to a common cell with at least six of its atoms to a layer, and never to a smaller one or a multiple of that, even where the two lattices match, so it usually meets the face at many different sites. The work of adhesion is the work to part them, or twice the metal's surface energy if that is less. The contact angle follows from it by the Young–Dupré equation.", "method": "r²SCAN+rVV10 with PAW at 450 eV, in the DFT code. The learned potential PET-MAD searched for the face's reconstruction and the film's placing, and DFT relaxed the lowest that it found, with the ceramic's lower half held and the film's outer layers rigid. There is no dipole correction. Each material's crystal and surface energy, and an insulator's band edges, were calculated once beforehand, and aren't among this design's timed runs.", "check_against_measurements": {"summary": "The work of adhesion was compared with published wetting, mostly read at second hand (Harding 1970, Ogino 1973, Li 1992, Gladkikh 2015, and others). Nearly all is of liquid drops, whose works were divided by 0.78, the median ratio of the liquids' measured tensions to the calculated surface energies. On 46 pairs, changes were 0.73 J/m² off, against 0.84 for predicting none, but changes of substrate alone were no better than predicting none, and Fe, Co and Ni on silica came out about 1 J/m² too low. So the least change is supported only for a change of metal. A single contact angle, fitted to all pairs, does better, at 0.60. Pairs that reacted in the laboratory were left out, though some are allowed here, such as Ti on MgO. The angle was not scored, and the height and the barrier are unchecked. Three pairs that were found later, on Y₂O₃ and BaTiO₃, were missed by 0.4 to 0.6 J/m², and leave those figures nearly as they are. Only 16 of the listed crystals were compared, so the rest are unchecked, as are films of Sb, Bi and compounds.", "properties": {"work of adhesion": {"bar": "missed, with an error in a change of 0.73 J/m² where at most 0.45 was allowed, and 73% of signs right where 80% were needed", "least_change_taken_as_resolved": "0.8 J/m²"}}, "failed": {"a work of adhesion's change between two substrates": "an error in a change of 0.68 J/m², against a bar of 0.45 and 0.60 for predicting no change"}}, "work_of_adhesion_J_per_m2": 0.43, "work_to_part_J_per_m2": 0.43, "work_to_part_before_sides_relax_J_per_m2": 0.46, "work_to_part_by_PET_MAD_J_per_m2": 0.1, "given_back_as_sides_relax_J_per_m2": {"film": 0.01, "ceramic": 0.01}, "contact_angle_degrees": 130, "metal_surface_energy_J_per_m2": 1.22, "ceramic_surface_energy_mean_of_both_faces_J_per_m2": 0.68, "first_layer_above_highest_ceramic_atom_angstrom": 2.5, "first_layer_to_nearest_ceramic_atom": {"Au–Li": {"least_angstrom": 2.76, "mean_angstrom": 3.22, "film_atoms": 16, "film_atoms_near_the_least": 8, "near_means_within_angstrom": 0.35}, "Au–O": {"least_angstrom": 2.59, "mean_angstrom": 3.33, "film_atoms": 16, "film_atoms_near_the_least": 3, "near_means_within_angstrom": 0.35}, "Au–P": {"least_angstrom": 3.68, "mean_angstrom": 4.29, "film_atoms": 16, "film_atoms_near_the_least": 3, "near_means_within_angstrom": 0.35}}, "in_the_top_angstrom_of_a_cell_of_the_bare_face": "3 Li and 3 O", "area_angstrom2": 115.2, "film_principal_strains": [0.0319, -0.0414], "angle_as_laid_between_film_shortest_in_plane_bond_and_face_shortest_repeat_degrees": 31.9, "k_mesh": [5, 1, 1], "electron_barrier_with_HSE06_edges_eV": 5.6, "ceramic_HSE06_gap_on_its_mesh_eV": 8.09, "barrier_range_over_the_middle_atoms_eV": 0.17, "barrier_definition": "The bulk's HSE06 conduction edge, lined up on the electrostatic potential at the slab's middle atoms, less the slab's r²SCAN+rVV10 Fermi level. The range is the span of those atoms' line-ups. That span is between single sites of a thin, relaxed slab, and isn't the mean's error. In 173 test designs the innermost atoms alone moved the mean by at most about 0.25 eV.", "bulk_HSE06_and_r2SCAN_edges_seconds_on_16_CPUs": 37, "crystals": ["Li₃PO₄ is indexed in Pmn21, with a = 6.056 Å, b = 5.193 Å, c = 4.814 Å, as DFT relaxed it. It started from the Crystallography Open Database's entry 9012500, which PET-MAD relaxed first."], "structure_relaxed_by_PET_MAD": {"cell_angstrom": [[0.0, 4.814, 0.0], [-23.934, 0.0, 0.0], [0.0, 0.0, 31.853]], "elements": ["Li", "Li", "Li", "O", "O", "O", "Li", "Li", "Li", "O", "O", "O", "Li", "Li", "Li", "O", "O", "O", "P", "P", "P", "O", "O", "O", "O", "O", "O", "P", "P", "P", "O", "O", "O", "Li", "Li", "Li", "O", "O", "O", "Li", "Li", "Li", "O", "O", "O", "Li", "Li", "Li", "Li", "Li", "Li", "O", "O", "O", "Li", "Li", "Li", "O", "O", "O", "Li", "Li", "Li", "O", "O", "O", "P", "P", "P", "O", "O", "O", "O", "O", "O", "P", "P", "P", "O", "O", "O", "Li", "Li", "Li", "O", "O", "O", "Li", "Li", "Li", "O", "O", "O", "Li", "Li", "Li", "Li", "Li", "Li", "O", "O", "O", "Li", "Li", "Li", "O", "O", "O", "Li", "Li", "Li", "O", "O", "O", "P", "P", "P", "O", "O", "O", "O", "O", "O", "P", "P", "P", "O", "O", "O", "Li", "Li", "Li", "O", "O", "O", "Li", "Li", "Li", "O", "O", "O", "Li", "Li", "Li", "Au", "Au", "Au", "Au", "Au", "Au", "Au", "Au", "Au", "Au", "Au", "Au", "Au", "Au", "Au", "Au", "Au", "Au", "Au", "Au", "Au", "Au", "Au", "Au", "Au", "Au", "Au", "Au", "Au", "Au", "Au", "Au", "Au", "Au", "Au", "Au", "Au", "Au", "Au", "Au", "Au", "Au", "Au", "Au", "Au", "Au", "Au", "Au", "Au", "Au", "Au", "Au", "Au", "Au", "Au", "Au", "Au", "Au", "Au", "Au", "Au", "Au", "Au", "Au"], "positions_angstrom": [[-0.429, 2.362, 5.5], [-8.407, 2.362, 5.5], [-16.385, 2.362, 5.5], [-0.697, 0.496, 5.542], [-8.675, 0.496, 5.542], [-16.653, 0.496, 5.542], [-6.888, 4.764, 5.764], [-14.866, 4.764, 5.764], [-22.844, 4.764, 5.764], [-6.638, 2.904, 5.896], [-14.616, 2.904, 5.896], [-22.594, 2.904, 5.896], [-3.347, 2.373, 6.387], [-11.325, 2.373, 6.387], [-19.303, 2.373, 6.387], [-3.081, 0.528, 6.429], [-11.059, 0.528, 6.429], [-19.037, 0.528, 6.429], [-1.663, 4.804, 6.629], [-9.641, 4.804, 6.629], [-17.619, 4.804, 6.629], [-1.699, 3.248, 6.589], [-9.677, 3.248, 6.589], [-17.655, 3.248, 6.589], [-6.134, 0.833, 7.226], [-14.112, 0.833, 7.226], [-22.09, 0.833, 7.226], [-6.155, 2.376, 7.259], [-14.133, 2.376, 7.259], [-22.111, 2.376, 7.259], [-4.726, 2.889, 7.559], [-12.704, 2.889, 7.559], [-20.682, 2.889, 7.559], [-4.468, 0.008, 7.633], [-12.446, 0.008, 7.633], [-20.424, 0.008, 7.633], [-1.143, 0.432, 8.03], [-9.121, 0.432, 8.03], [-17.099, 0.432, 8.03], [-1.027, 2.416, 8.252], [-9.005, 2.416, 8.252], [-16.983, 2.416, 8.252], [-7.118, 2.849, 8.376], [-15.096, 2.849, 8.376], [-23.074, 2.849, 8.376], [-7.283, 0.006, 8.583], [-15.261, 0.006, 8.583], [-23.239, 0.006, 8.583], [-3.927, 2.405, 9.32], [-11.905, 2.405, 9.32], [-19.883, 2.405, 9.32], [-4.097, 0.448, 9.508], [-12.075, 0.448, 9.508], [-20.053, 0.448, 9.508], [-2.206, 4.809, 9.596], [-10.184, 4.809, 9.596], [-18.162, 4.809, 9.596], [-2.061, 2.87, 9.834], [-10.039, 2.87, 9.834], [-18.017, 2.87, 9.834], [-6.733, 2.399, 10.225], [-14.711, 2.399, 10.225], [-22.689, 2.399, 10.225], [-6.485, 0.468, 10.342], [-14.463, 0.468, 10.342], [-22.441, 0.468, 10.342], [-5.052, 4.768, 10.616], [-13.03, 4.768, 10.616], [-21.008, 4.768, 10.616], [-5.071, 3.226, 10.638], [-13.049, 3.226, 10.638], [-21.027, 3.226, 10.638], [-1.552, 0.819, 11.18], [-9.531, 0.817, 11.179], [-17.511, 0.819, 11.182], [-1.573, 2.36, 11.215], [-9.552, 2.358, 11.214], [-17.531, 2.36, 11.216], [-0.141, 2.876, 11.484], [-8.12, 2.874, 11.483], [-16.098, 2.875, 11.485], [-7.872, 4.804, 11.614], [-15.851, 4.806, 11.617], [-23.828, 4.806, 11.617], [-4.566, 0.463, 11.992], [-12.546, 0.464, 11.994], [-20.524, 0.464, 11.995], [-4.415, 2.399, 12.234], [-12.397, 2.402, 12.24], [-20.376, 2.404, 12.243], [-2.526, 2.851, 12.322], [-10.508, 2.848, 12.32], [-18.484, 2.851, 12.324], [-2.696, 4.814, 12.526], [-10.674, 4.81, 12.521], [-18.651, 4.814, 12.527], [-7.323, 2.411, 13.259], [-15.306, 2.416, 13.268], [-23.284, 2.419, 13.27], [-7.493, 0.444, 13.443], [-15.475, 0.446, 13.448], [-23.45, 0.448, 13.448], [-5.599, 0.004, 13.584], [-13.578, 0.012, 13.592], [-21.556, 0.016, 13.6], [-5.48, 2.836, 13.777], [-13.459, 2.842, 13.797], [-21.436, 2.845, 13.803], [-2.155, 2.418, 14.218], [-10.127, 2.411, 14.207], [-18.11, 2.42, 14.227], [-1.908, 0.484, 14.278], [-9.886, 0.478, 14.267], [-17.865, 0.482, 14.283], [-0.474, 4.794, 14.575], [-8.453, 4.784, 14.565], [-16.429, 4.792, 14.577], [-0.492, 3.25, 14.614], [-8.469, 3.24, 14.598], [-16.444, 3.247, 14.617], [-4.928, 0.841, 15.224], [-12.894, 0.846, 15.234], [-20.884, 0.853, 15.252], [-4.967, 2.395, 15.181], [-12.927, 2.4, 15.193], [-20.92, 2.407, 15.207], [-3.554, 2.941, 15.397], [-11.512, 2.942, 15.395], [-19.506, 2.951, 15.42], [-3.274, 4.784, 15.505], [-11.236, 4.787, 15.505], [-19.225, 4.795, 15.522], [-7.967, 0.507, 15.922], [-15.937, 0.52, 15.93], [-23.917, 0.524, 15.927], [-7.76, 2.375, 16.115], [-15.722, 2.386, 16.136], [-23.729, 2.393, 16.142], [-5.948, 2.913, 16.252], [-13.893, 2.918, 16.283], [-21.904, 2.928, 16.28], [-6.194, 4.792, 16.366], [-14.161, 4.803, 16.376], [-22.151, 4.816, 16.404], [-11.607, 5.448, 19.059], [-10.12, 3.044, 19.062], [-14.611, 5.45, 19.148], [-13.106, 3.041, 19.054], [-17.588, 5.451, 19.046], [-16.111, 3.044, 19.107], [-20.549, 5.44, 19.071], [-19.065, 3.042, 19.041], [-23.589, 5.44, 19.085], [-22.059, 3.027, 19.071], [-26.563, 5.46, 19.064], [-25.078, 3.045, 19.061], [-29.536, 5.462, 19.126], [-28.04, 3.058, 19.058], [-32.563, 5.45, 19.046], [-31.06, 3.046, 19.12], [-11.614, 2.276, 21.532], [-10.113, 4.684, 21.544], [-14.598, 2.285, 21.561], [-13.096, 4.68, 21.545], [-17.605, 2.27, 21.551], [-16.11, 4.686, 21.571], [-20.583, 2.275, 21.536], [-19.09, 4.677, 21.543], [-23.568, 2.279, 21.534], [-22.076, 4.681, 21.528], [-26.562, 2.275, 21.549], [-25.067, 4.683, 21.557], [-29.552, 2.286, 21.561], [-28.053, 4.682, 21.556], [-32.559, 2.276, 21.541], [-31.061, 4.693, 21.552], [-11.613, 3.9, 23.985], [-10.117, 1.493, 23.985], [-14.604, 3.9, 23.985], [-13.109, 1.493, 23.985], [-17.596, 3.9, 23.985], [-16.1, 1.493, 23.985], [-20.588, 3.9, 23.985], [-19.092, 1.493, 23.985], [-23.58, 3.9, 23.985], [-22.084, 1.493, 23.985], [-26.572, 3.9, 23.985], [-25.076, 1.493, 23.985], [-29.563, 3.9, 23.985], [-28.067, 1.493, 23.985], [-32.555, 3.9, 23.985], [-31.059, 1.493, 23.985], [-11.613, 5.505, 26.353], [-10.117, 3.098, 26.353], [-14.604, 5.505, 26.353], [-13.109, 3.098, 26.353], [-17.596, 5.505, 26.353], [-16.1, 3.098, 26.353], [-20.588, 5.505, 26.353], [-19.092, 3.098, 26.353], [-23.58, 5.505, 26.353], [-22.084, 3.098, 26.353], [-26.572, 5.505, 26.353], [-25.076, 3.098, 26.353], [-29.563, 5.505, 26.353], [-28.067, 3.098, 26.353], [-32.555, 5.505, 26.353], [-31.059, 3.098, 26.353]]}, "structure_relaxed_by_DFT": {"cell_angstrom": [[0.0, 4.814, 0.0], [-23.934, 0.0, 0.0], [0.0, 0.0, 31.853]], "elements": ["Li", "Li", "Li", "O", "O", "O", "Li", "Li", "Li", "O", "O", "O", "Li", "Li", "Li", "O", "O", "O", "P", "P", "P", "O", "O", "O", "O", "O", "O", "P", "P", "P", "O", "O", "O", "Li", "Li", "Li", "O", "O", "O", "Li", "Li", "Li", "O", "O", "O", "Li", "Li", "Li", "Li", "Li", "Li", "O", "O", "O", "Li", "Li", "Li", "O", "O", "O", "Li", "Li", "Li", "O", "O", "O", "P", "P", "P", "O", "O", "O", "O", "O", "O", "P", "P", "P", "O", "O", "O", "Li", "Li", "Li", "O", "O", "O", "Li", "Li", "Li", "O", "O", "O", "Li", "Li", "Li", "Li", "Li", "Li", "O", "O", "O", "Li", "Li", "Li", "O", "O", "O", "Li", "Li", "Li", "O", "O", "O", "P", "P", "P", "O", "O", "O", "O", "O", "O", "P", "P", "P", "O", "O", "O", "Li", "Li", "Li", "O", "O", "O", "Li", "Li", "Li", "O", "O", "O", "Li", "Li", "Li", "Au", "Au", "Au", "Au", "Au", "Au", "Au", "Au", "Au", "Au", "Au", "Au", "Au", "Au", "Au", "Au", "Au", "Au", "Au", "Au", "Au", "Au", "Au", "Au", "Au", "Au", "Au", "Au", "Au", "Au", "Au", "Au", "Au", "Au", "Au", "Au", "Au", "Au", "Au", "Au", "Au", "Au", "Au", "Au", "Au", "Au", "Au", "Au", "Au", "Au", "Au", "Au", "Au", "Au", "Au", "Au", "Au", "Au", "Au", "Au", "Au", "Au", "Au", "Au"], "positions_angstrom": [[-0.429, 2.362, 5.5], [-8.407, 2.362, 5.5], [-16.385, 2.362, 5.5], [-0.697, 0.496, 5.542], [-8.675, 0.496, 5.542], [-16.653, 0.496, 5.542], [-6.888, 4.764, 5.764], [-14.866, 4.764, 5.764], [-22.844, 4.764, 5.764], [-6.638, 2.904, 5.896], [-14.616, 2.904, 5.896], [-22.594, 2.904, 5.896], [-3.347, 2.373, 6.387], [-11.325, 2.373, 6.387], [-19.303, 2.373, 6.387], [-3.081, 0.528, 6.429], [-11.059, 0.528, 6.429], [-19.037, 0.528, 6.429], [-1.663, 4.804, 6.629], [-9.641, 4.804, 6.629], [-17.619, 4.804, 6.629], [-1.699, 3.248, 6.589], [-9.677, 3.248, 6.589], [-17.655, 3.248, 6.589], [-6.134, 0.833, 7.226], [-14.112, 0.833, 7.226], [-22.09, 0.833, 7.226], [-6.155, 2.376, 7.259], [-14.133, 2.376, 7.259], [-22.111, 2.376, 7.259], [-4.726, 2.889, 7.559], [-12.704, 2.889, 7.559], [-20.682, 2.889, 7.559], [-4.468, 0.008, 7.633], [-12.446, 0.008, 7.633], [-20.424, 0.008, 7.633], [-1.143, 0.432, 8.03], [-9.121, 0.432, 8.03], [-17.099, 0.432, 8.03], [-1.027, 2.416, 8.252], [-9.005, 2.416, 8.252], [-16.983, 2.416, 8.252], [-7.118, 2.849, 8.376], [-15.096, 2.849, 8.376], [-23.074, 2.849, 8.376], [-7.283, 0.006, 8.583], [-15.261, 0.006, 8.583], [-23.239, 0.006, 8.583], [-3.927, 2.405, 9.32], [-11.905, 2.405, 9.32], [-19.883, 2.405, 9.32], [-4.097, 0.448, 9.508], [-12.075, 0.448, 9.508], [-20.053, 0.448, 9.508], [-2.206, 4.809, 9.596], [-10.184, 4.809, 9.596], [-18.162, 4.809, 9.596], [-2.061, 2.87, 9.834], [-10.039, 2.87, 9.834], [-18.017, 2.87, 9.834], [-6.733, 2.399, 10.225], [-14.711, 2.399, 10.225], [-22.689, 2.399, 10.225], [-6.485, 0.468, 10.342], [-14.463, 0.468, 10.342], [-22.441, 0.468, 10.342], [-5.052, 4.768, 10.616], [-13.03, 4.768, 10.616], [-21.008, 4.768, 10.616], [-5.071, 3.226, 10.638], [-13.049, 3.226, 10.638], [-21.027, 3.226, 10.638], [-1.554, 0.817, 11.19], [-9.533, 0.815, 11.188], [-17.513, 0.816, 11.19], [-1.574, 2.36, 11.213], [-9.553, 2.358, 11.211], [-17.532, 2.359, 11.214], [-0.141, 2.876, 11.492], [-8.122, 2.874, 11.491], [-16.099, 2.874, 11.492], [-7.87, 4.803, 11.604], [-15.85, 4.804, 11.604], [-23.826, 4.806, 11.607], [-4.566, 0.464, 11.996], [-12.546, 0.464, 11.998], [-20.524, 0.464, 11.999], [-4.411, 2.4, 12.224], [-12.392, 2.401, 12.228], [-20.37, 2.404, 12.231], [-2.526, 2.854, 12.325], [-10.508, 2.85, 12.322], [-18.483, 2.852, 12.329], [-2.7, 4.814, 12.52], [-10.678, 4.808, 12.515], [-18.654, 4.813, 12.523], [-7.317, 2.408, 13.248], [-15.3, 2.408, 13.255], [-23.277, 2.417, 13.26], [-7.486, 0.441, 13.452], [-15.463, 0.436, 13.448], [-23.439, 0.446, 13.453], [-5.588, 0.004, 13.573], [-13.564, 0.008, 13.579], [-21.541, 0.02, 13.59], [-5.464, 2.844, 13.782], [-13.441, 2.847, 13.814], [-21.409, 2.856, 13.818], [-2.156, 2.423, 14.209], [-10.122, 2.409, 14.193], [-18.108, 2.422, 14.222], [-1.898, 0.488, 14.288], [-9.881, 0.476, 14.274], [-17.852, 0.478, 14.293], [-0.465, 4.794, 14.576], [-8.45, 4.782, 14.567], [-16.417, 4.784, 14.575], [-0.485, 3.249, 14.618], [-8.464, 3.238, 14.605], [-16.432, 3.239, 14.621], [-4.918, 0.844, 15.222], [-12.872, 0.841, 15.232], [-20.863, 0.86, 15.259], [-4.958, 2.398, 15.182], [-12.901, 2.394, 15.196], [-20.903, 2.413, 15.216], [-3.546, 2.944, 15.419], [-11.49, 2.937, 15.415], [-19.494, 2.959, 15.463], [-3.259, 4.796, 15.527], [-11.211, 4.79, 15.535], [-19.196, 4.812, 15.559], [-7.965, 0.508, 15.926], [-15.914, 0.512, 15.924], [-23.9, 0.526, 15.926], [-7.77, 2.375, 16.121], [-15.717, 2.376, 16.137], [-23.743, 2.395, 16.145], [-5.945, 2.912, 16.249], [-13.869, 2.909, 16.293], [-21.908, 2.932, 16.276], [-6.19, 4.788, 16.331], [-14.141, 4.791, 16.337], [-22.136, 4.821, 16.366], [-11.599, 5.452, 18.828], [-10.112, 3.049, 18.799], [-14.619, 5.46, 18.976], [-13.098, 3.049, 18.808], [-17.602, 5.464, 18.813], [-16.131, 3.056, 18.929], [-20.548, 5.443, 18.875], [-19.065, 3.051, 18.799], [-23.598, 5.442, 18.896], [-22.061, 3.03, 18.861], [-26.574, 5.459, 18.83], [-25.092, 3.042, 18.857], [-29.539, 5.46, 18.962], [-28.045, 3.058, 18.829], [-32.565, 5.458, 18.814], [-31.069, 3.051, 18.936], [-11.612, 2.284, 21.257], [-10.118, 4.684, 21.274], [-14.588, 2.3, 21.304], [-13.084, 4.683, 21.28], [-17.614, 2.268, 21.293], [-16.117, 4.694, 21.317], [-20.579, 2.28, 21.276], [-19.086, 4.674, 21.283], [-23.57, 2.284, 21.278], [-22.076, 4.682, 21.272], [-26.567, 2.273, 21.284], [-25.075, 4.685, 21.297], [-29.549, 2.297, 21.307], [-28.044, 4.68, 21.298], [-32.576, 2.276, 21.281], [-31.077, 4.699, 21.3], [-11.611, 3.882, 23.653], [-10.115, 1.475, 23.653], [-14.602, 3.882, 23.653], [-13.107, 1.475, 23.653], [-17.594, 3.882, 23.653], [-16.098, 1.475, 23.653], [-20.586, 3.882, 23.653], [-19.09, 1.475, 23.653], [-23.578, 3.882, 23.653], [-22.082, 1.475, 23.653], [-26.57, 3.882, 23.653], [-25.074, 1.475, 23.653], [-29.561, 3.882, 23.653], [-28.065, 1.475, 23.653], [-32.553, 3.882, 23.653], [-31.057, 1.475, 23.653], [-11.611, 5.487, 26.02], [-10.115, 3.08, 26.02], [-14.602, 5.487, 26.02], [-13.107, 3.08, 26.02], [-17.594, 5.487, 26.02], [-16.098, 3.08, 26.02], [-20.586, 5.487, 26.02], [-19.09, 3.08, 26.02], [-23.578, 5.487, 26.02], [-22.082, 3.08, 26.02], [-26.57, 5.487, 26.02], [-25.074, 3.08, 26.02], [-29.561, 5.487, 26.02], [-28.065, 3.08, 26.02], [-32.553, 5.487, 26.02], [-31.057, 3.08, 26.02]]}, "run_times": ["search of a film's placings with PET-MAD (208 atoms): 97 s on 16 vCPUs (AMD EPYC).", "r²SCAN+rVV10 relaxation of a slab, 5 runs (64 to 208 atoms): 78 to 657 s each on 16 vCPUs (AMD EPYC).", "r²SCAN+rVV10 levels of a slab (208 atoms): 119 s on 16 vCPUs (AMD EPYC)."]}